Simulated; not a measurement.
{"material": "amorphous Mo₅₁W₄₉", "family": "amorphous metals", "design": {"base": "Mo", "second": "W", "second_percent": 49, "third": null, "third_percent": 0, "fourth": null, "fourth_percent": 0}, "nominal_atomic_percent": {"Mo": 51.0, "W": 49.0}, "method": "One cell of this glass, which learned potentials quenched from the melt and DFT then relaxed. One cell's values scatter about the glass's. So fast a quench leaves more disorder than a real glass has, and the composition may really crystallise or unmix. VASP then calculated the cells in r²SCAN at one k-point, without spin. A cell counts as relaxed if no force is over 0.15 eV/Å. For the moduli, our DFT code relaxed the atoms of this cell further, to a tolerance of 0.01 eV/Å, in r²SCAN at one k-point, at VASP's volume and with spin treated as in VASP. No atom moved by more than 0.04 Å. Our DFT code then relaxed the atoms again under each of six strains, at ±1%. A cell gives no moduli if an atom then moves by over 0.15 Å. One k-point is coarse for a metal, so a finer mesh could move the moduli either way. The moduli are Voigt's averages, an upper bound. Neighbours are counted within the mean of their solid-angle shells, and their means are over the atoms. The mean bond length averages each kind of bond's median. The formation energy is from the elements' crystals and molecules, whose runs had their own cutoff and k-meshes, with no correction.", "check_against_measurements": {"summary": "Against measurements on amorphous metals, this method's mean error, and its root-mean-square error in a change, were: density 3% high and 9% (31 cases); Young's modulus 9% low and 17% (58 cases, and 2 with no value). Over amorphous materials of all sorts, they were 1% high and 2% for 50 bond lengths, and 1% high and 13% for 53 coordination numbers. No formation energy or thermal conductivity was compared. Magnetisations were compared almost only for alloys rich in Fe, Co and Ni. The spins start parallel, so a dilute alloy can keep a moment here and really be no ferromagnet, as Co₄₅Y₅₅ did, with 0.12 T. Moduli for which DFT relaxed the atoms under strain, as here, weren't compared with measurements. In those that were, a learned potential proposed how the atoms shift, which relaxes them less fully, and so gives stiffer values. So this record's method is probably further below measured moduli, on average, than that comparison shows.", "properties": {"density": {"bar": "missed, with an error in a change of 9%, against a bar of 5.5% and 80% for predicting no change", "least_change_taken_as_resolved": "10%"}, "Young's modulus": {"bar": "unchecked", "least_change_taken_as_resolved": "22%"}}}, "known_limit": "The mean bond length averages each kind of bond's median length, by their numbers. So it isn't a true mean, and can't show a tail of long bonds.", "atoms_in_the_cell": {"Mo": 51, "W": 49}, "density_g_per_cm3": 14.146, "youngs_modulus_gpa": 139.778, "mean_coordination": 12.84, "mean_bond_length_angstrom": 2.891, "formation_energy_ev_per_atom": 0.4, "bulk_modulus_gpa": 256.72, "shear_modulus_gpa": 49.593, "failures": [], "structure_from_the_learned_potential": {"cubic_cell_side_angstrom": 11.77, "positions_angstrom": {"Mo": [[1.257, 3.166, 11.199], [6.354, 2.401, 8.297], [1.313, 6.101, 3.251], [10.312, 6.792, 4.569], [2.486, 10.349, 3.162], [2.74, 8.035, 11.23], [5.056, 7.889, 6.398], [7.235, 6.83, 4.98], [11.761, 8.708, 6.333], [10.393, 1.984, 11.096], [1.049, 6.324, 5.847], [8.872, 4.946, 5.508], [10.707, 6.731, 1.944], [11.292, 4.349, 3.838], [9.098, 0.316, 1.91], [10.98, 11.279, 4.133], [5.529, 5.007, 9.792], [8.802, 5.623, 0.399], [10.669, 8.77, 8.952], [0.784, 8.482, 1.223], [6.979, 7.311, 11.403], [1.44, 10.95, 5.621], [8.0, 7.881, 2.303], [3.105, 10.495, 0.48], [0.41, 8.684, 3.762], [5.436, 9.129, 10.555], [8.976, 7.793, 7.023], [5.756, 11.589, 10.112], [8.109, 3.803, 10.434], [9.869, 10.387, 6.903], [8.546, 4.913, 2.908], [9.186, 9.095, 4.614], [2.733, 8.233, 4.942], [3.253, 7.722, 2.378], [3.062, 1.167, 4.724], [5.979, 0.708, 0.934], [10.997, 3.641, 6.562], [1.099, 4.627, 8.352], [2.714, 5.493, 10.136], [6.018, 6.419, 2.452], [2.141, 3.996, 5.147], [4.574, 6.361, 0.135], [1.749, 1.875, 6.826], [5.87, 5.088, 7.111], [8.309, 4.785, 8.002], [7.183, 9.698, 6.084], [1.406, 7.664, 8.717], [6.82, 7.468, 8.27], [3.158, 10.266, 9.589], [3.771, 0.39, 7.572], [4.765, 11.573, 2.934]], "W": [[9.279, 2.303, 8.524], [10.34, 11.637, 9.163], [7.135, 1.901, 3.213], [4.329, 7.456, 8.995], [4.342, 10.531, 5.391], [8.951, 6.65, 9.667], [11.416, 1.775, 1.756], [3.307, 5.715, 7.316], [0.921, 10.933, 8.181], [0.964, 0.41, 11.039], [3.833, 4.983, 2.502], [5.317, 9.127, 1.359], [7.839, 2.656, 6.123], [10.888, 6.222, 7.694], [8.09, 0.789, 10.658], [9.943, 9.497, 2.178], [2.613, 1.121, 1.484], [10.608, 4.303, 9.695], [5.875, 2.542, 10.806], [3.412, 1.206, 10.472], [10.652, 1.063, 6.58], [1.739, 3.378, 2.359], [0.388, 1.993, 8.902], [9.68, 8.25, 11.587], [9.702, 2.31, 4.044], [8.519, 0.108, 4.968], [5.963, 0.802, 5.551], [3.707, 3.505, 0.21], [8.484, 2.71, 1.081], [5.479, 8.624, 3.893], [8.137, 9.654, 9.422], [7.636, 10.13, 0.354], [3.526, 3.265, 8.735], [7.171, 10.598, 3.089], [11.03, 4.324, 1.062], [2.865, 9.195, 7.27], [4.245, 6.023, 4.77], [4.488, 2.512, 3.002], [5.506, 10.166, 7.916], [0.445, 11.068, 1.723], [11.719, 6.52, 10.74], [10.261, 10.861, 11.596], [4.505, 3.079, 6.169], [0.626, 9.586, 10.661], [7.805, 0.185, 7.773], [6.199, 4.159, 4.317], [0.539, 1.739, 4.307], [6.186, 4.025, 1.225], [1.763, 5.752, 0.769]]}}, "structure_relaxed_by_dft": {"cubic_cell_side_angstrom": 11.773, "positions_angstrom": {"Mo": [[1.305, 2.999, 11.221], [6.441, 2.456, 8.263], [1.393, 6.184, 3.277], [10.354, 6.837, 4.47], [2.445, 10.385, 3.224], [2.77, 8.008, 11.224], [4.932, 7.838, 6.473], [7.261, 6.854, 4.94], [0.012, 8.72, 6.371], [10.381, 1.941, 11.066], [1.105, 6.262, 5.826], [8.923, 5.013, 5.526], [10.756, 6.77, 1.861], [11.309, 4.432, 3.742], [9.039, 0.341, 1.897], [10.976, 11.388, 4.06], [5.578, 4.977, 9.793], [8.714, 5.66, 0.433], [10.693, 8.796, 8.907], [0.895, 8.443, 1.283], [6.946, 7.343, 11.381], [1.375, 10.983, 5.659], [8.01, 7.907, 2.323], [3.08, 10.423, 0.569], [0.341, 8.759, 3.805], [5.411, 9.134, 10.531], [8.975, 7.815, 6.965], [5.76, 11.593, 10.176], [8.134, 3.789, 10.46], [9.879, 10.445, 6.814], [8.589, 4.935, 2.896], [9.163, 9.135, 4.601], [2.693, 8.277, 4.943], [3.33, 7.729, 2.371], [3.118, 1.101, 4.752], [5.628, 0.894, 0.993], [11.047, 3.671, 6.474], [1.044, 4.651, 8.392], [2.714, 5.387, 10.186], [6.042, 6.399, 2.429], [2.148, 3.952, 4.945], [4.558, 6.298, 0.097], [1.841, 2.002, 6.878], [5.925, 5.1, 7.115], [8.36, 4.742, 8.027], [7.154, 9.688, 6.111], [1.478, 7.54, 8.673], [6.841, 7.423, 8.279], [3.124, 10.329, 9.597], [3.797, 0.46, 7.602], [4.755, 11.507, 2.982]], "W": [[9.299, 2.269, 8.516], [10.311, 11.603, 9.078], [7.156, 1.989, 3.288], [4.264, 7.378, 8.943], [4.312, 10.502, 5.485], [8.96, 6.623, 9.642], [11.412, 1.795, 1.765], [3.362, 5.361, 7.328], [1.017, 11.26, 8.252], [0.905, 0.327, 11.017], [3.877, 4.974, 2.515], [5.36, 9.109, 1.361], [7.887, 2.663, 6.069], [10.867, 6.268, 7.646], [8.073, 0.779, 10.672], [9.949, 9.553, 2.118], [2.561, 1.049, 1.536], [10.637, 4.38, 9.768], [5.859, 2.48, 10.763], [3.375, 1.144, 10.548], [10.692, 1.156, 6.546], [1.746, 3.406, 2.268], [0.349, 2.085, 8.918], [9.642, 8.241, 11.562], [9.719, 2.373, 3.976], [8.523, 0.126, 4.954], [6.015, 0.728, 5.651], [3.74, 3.437, 0.282], [8.491, 2.689, 1.051], [5.534, 8.634, 3.964], [8.125, 9.584, 9.419], [7.583, 10.166, 0.354], [3.58, 3.181, 8.859], [7.199, 10.592, 3.065], [10.98, 4.322, 0.947], [2.793, 9.276, 7.308], [4.189, 6.018, 4.786], [4.494, 2.508, 3.067], [5.501, 10.082, 7.961], [0.404, 11.057, 1.685], [11.731, 6.652, 10.747], [10.18, 10.846, 11.516], [4.569, 3.063, 6.142], [0.612, 9.509, 10.712], [7.69, 0.137, 7.843], [6.265, 4.252, 4.316], [0.597, 1.774, 4.331], [6.195, 3.972, 1.303], [1.745, 5.718, 0.777]]}}, "run_times": ["tight r²SCAN relaxation in our DFT code, 5 runs (100 atoms): 35 to 94 s each on 16 vCPUs (AMD EPYC).", "r²SCAN relaxations in our DFT code at a strain of each sign, 10 runs (100 atoms): 72 to 212 s each on 16 vCPUs (AMD EPYC, Intel Xeon)."]}